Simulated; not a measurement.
{"formula": "SrAl2Cl8", "space_group": "P2/c", "property": "refractive index and optical absorption", "method": {"name": "r²SCAN+rVV10 by independent particles, moved to HSE06's gap, without excitons, local fields, phonons or spin–orbit coupling", "program": "dft", "known_error": "In our tests on 54 crystals with direct gaps over 1.2 eV, it missed the refractive index measured below the gap by 3% on average, while Abbe numbers were about a quarter too high, and absorption near the edge was often only half the measured."}, "notes": ["Local fields would lower the index and the absorption most for light polarised perpendicular to its layers. In our tests on four layered semiconductors, that index less the one within the layers was 0.2 to 0.6 too high, so a large birefringence may be half the real one, and a small one many times too small or of the wrong sign.", "The onsets rest on HSE06's gap, which is too narrow in such halides, and leave out excitons, which lower a real edge and so take back part of that error. In our tests on five, that gap lay from 1.5 eV under the measured edge of absorption to 0.3 above it.", "The remaining notes are on the crystal's structure and ground state.", "The gap of a halide in r²SCAN+rVV10 is typically 25 to 35% too narrow, by our tests."], "structure": {"cell": {"a": 6.709, "b": 6.959, "c": 12.832, "beta": 92.23}, "sites": [["Sr", "2e", 0, 0.1703, 0.25], ["Al", "4g", 0.182, 0.2564, 0.9139], ["Cl", "4g", 0.1222, 0.171, 0.6175], ["Cl", "4g", 0.2654, 0.4935, 0.3279], ["Cl", "4g", 0.235, 0.3273, 0.0754], ["Cl", "4g", 0.3521, 0.0107, 0.8676]], "relaxed_in": "r²SCAN+rVV10", "starting_structure": "a calculated one from the Materials Project"}, "values": {"refractive_index_at_long_wavelengths": 1.66, "electronic_permittivity": 2.75, "refractive_index_at_589_nm": 1.68, "refractive_index_at_589_nm_by_polarisation": {"at 6° from a": 1.67, "nearly perpendicular to the ab plane": 1.68, "along b": 1.69}, "birefringence_at_long_wavelengths": 0.018, "birefringence_at_589_nm": 0.019, "abbe_number": 51, "onset_of_direct_absorption_at_1_per_μm_eV": 6.98, "onset_above_band_gap_eV": 0.23, "onset_of_direct_absorption_at_10_per_μm_eV": 7.85, "direct_absorption_at_589_nm_per_μm": 0, "efficiency_of_an_ideal_solar_cell_0.5_μm_thick_by_direct_absorption_percent": 0.0}, "ground_state": {"method": "r²SCAN+rVV10", "program": "dft", "energy_above_hull_meV_per_atom": 0, "magnetic_order": "none"}, "notes_on_the_results": {"notes": ["Every transition is moved up by 0.78 eV, which makes the least direct gap 6.75 eV, as in HSE06. That is also its band gap.", "The transition across r²SCAN+rVV10's least direct gap, at Γ, is weak: its Kane energy 2|p|²/m is 0.11 eV, as a mean over polarisations. The first transition at that point whose mean Kane energy is 1 eV or more lies 0.20 eV higher.", "Some polarisation reaches 1 per μm at 6.96 eV, and at 7.18 eV all of them do, a spread of 0.22 eV. The first polarisation lies nearly perpendicular to the ab plane and the last along a, 86° apart.", "Up to 14 eV, the mean ε₂, smoothed, has a peak of 4.6 at 9.6 eV."]}, "run_times": {"this_property": ["HSE06 single point with band energies (22 atoms, 8 k-points, bands at 4 k-points): 26 s on 16 vCPUs (AMD EPYC).", "r²SCAN+rVV10 single point with independent-particle optics, 2 runs (22 atoms, 36 k-points): 20 s (1 k-point for the optics, 77 empty bands) and 3.7 min (126 empty bands) on 16 vCPUs (AMD EPYC).", "Together these used 71 vCPU-minutes."]}}